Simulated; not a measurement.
{"material": "amorphous Si₇₉Y₂₁ oxide", "family": "silicate glasses and oxynitrides", "design": {"base": "Si", "second": "Y", "second_percent": 21, "third": null, "third_percent": 0, "fourth": null, "fourth_percent": 0, "nitrogen": 0}, "nominal_atomic_percent": {"O": 65.46, "Si": 27.29, "Y": 7.25}, "method": "One cell of this glass, which learned potentials quenched from the melt and DFT then relaxed. One cell's values scatter about the glass's. Springs kept the hot anions from pairing. So fast a quench leaves more disorder than a real glass has, and the composition may really crystallise or unmix. VASP then calculated the cells in r²SCAN+rVV10 at one k-point, without spin. A cell counts as relaxed if no force is over 0.15 eV/Å. A learned potential proposes how the ions follow a strain or a field, and directions in which it slides are pinned. That can leave one cell's modulus a fifth too high. The moduli are Voigt's averages, an upper bound. Neighbours are counted within 1.32 times the cation's usual distance to its three nearest anions, and their means are over the cations. The mean bond length averages each kind of bond's median. The formation energy is from the elements' crystals and molecules, whose runs had their own cutoff and k-meshes, with no correction. The electrons' responses are plain r²SCAN's. The spectrum is of independent electrons on a finer mesh, with the empty bands raised by HSE06's shift. Tauc's line is fitted where α is 30,000 to 200,000 per cm, and no gap is given where it ends well below the cells' lowest transitions. The index is at 633 nm, from ε∞ in a finite field, with that spectrum's dispersion.", "check_against_measurements": {"summary": "Against measurements on dense films and bulk glasses of oxides and oxynitrides, this method's mean error, and its root-mean-square error in a change, were: density 1% low and 5% (45 cases); Young's modulus 18% low and 21% (29 cases); index 1% high and 3% (34 cases); dielectric constant κ 3% low and 37% (76 cases); Tauc gap 13% low and 23% (31 cases, and 1 with no value). Over amorphous materials of all sorts, they were 1% high and 2% for 50 bond lengths, and 1% high and 13% for 53 coordination numbers. No formation energy or thermal conductivity was compared.", "properties": {"density": {"bar": "met", "least_change_taken_as_resolved": "12%"}, "Young's modulus": {"bar": "missed, with an error in a change of 21% (23% among films), against a bar of 11% and 64% for predicting no change", "least_change_taken_as_resolved": "26%"}, "refractive index": {"bar": "missed, with an error in a change of 4.1% among films, against a bar of 3.5% and 19% for predicting no change", "least_change_taken_as_resolved": "7%"}, "dielectric constant κ": {"bar": "missed, with an error in a change of 37% (45% among films), against a bar of 15% and 90% for predicting no change", "least_change_taken_as_resolved": "57%"}, "Tauc gap": {"bar": "missed, with an error in a change of 23%, against a bar of 9% and 39% for predicting no change", "least_change_taken_as_resolved": "26%"}, "mean bond length": {"bar": "missed, with an error in a change of 2.7% among films, against a bar of 2% and 22% for predicting no change", "least_change_taken_as_resolved": "4%"}, "mean coordination number": {"bar": "missed, with an error in a change of 13% (15% among films), against a bar of 10% and 69% for predicting no change", "least_change_taken_as_resolved": "17%"}}}, "atoms_in_the_cell": {"O": 63, "Si": 27, "Y": 6}, "density_g_per_cm3": 2.836, "youngs_modulus_gpa": 68.205, "mean_coordination": 4.303, "mean_bond_length_angstrom": 1.781, "formation_energy_ev_per_atom": -3.108, "static_dielectric_constant": 5.6, "refractive_index": 1.576, "tauc_gap_ev": 6.899, "bulk_modulus_gpa": 39.393, "shear_modulus_gpa": 28.15, "electronic_dielectric_constant": 2.451, "hse06_gap_between_levels_at_gamma_ev": 5.897, "failures": [], "structure_from_the_learned_potential": {"cubic_cell_side_angstrom": 11.048, "positions_angstrom": {"O": [[10.272, 9.034, 0.37], [5.362, 5.069, 3.788], [4.349, 2.618, 3.891], [6.667, 5.737, 6.018], [9.296, 8.557, 3.691], [0.628, 1.665, 5.238], [0.887, 1.714, 9.433], [2.303, 1.726, 2.36], [8.134, 0.553, 3.984], [10.971, 3.359, 2.696], [3.123, 1.274, 6.644], [4.731, 0.854, 2.023], [5.238, 8.21, 1.705], [6.248, 8.833, 6.956], [6.32, 7.464, 9.245], [6.732, 7.224, 3.685], [1.288, 4.997, 1.021], [6.475, 1.134, 5.988], [3.304, 3.464, 0.309], [3.053, 5.757, 7.301], [0.501, 8.023, 4.858], [2.13, 6.039, 4.79], [7.85, 6.806, 1.122], [7.325, 1.147, 1.622], [9.923, 0.194, 10.143], [7.096, 3.022, 7.751], [10.642, 0.343, 7.47], [9.569, 0.025, 1.864], [6.983, 2.977, 4.167], [10.062, 6.665, 10.449], [4.032, 9.819, 6.292], [10.795, 8.515, 8.802], [9.403, 5.798, 5.099], [0.157, 6.109, 3.024], [4.738, 7.345, 5.328], [1.473, 7.932, 10.739], [7.783, 5.211, 10.24], [9.165, 6.78, 7.605], [3.281, 0.211, 4.229], [10.582, 10.583, 4.728], [5.755, 1.497, 10.71], [3.755, 6.128, 0.763], [5.656, 9.461, 4.266], [5.837, 3.269, 1.829], [3.13, 3.343, 8.365], [5.224, 1.155, 8.276], [9.663, 8.949, 6.373], [9.12, 4.413, 7.348], [2.172, 7.871, 2.842], [8.255, 9.087, 8.572], [9.624, 5.062, 1.36], [5.993, 10.065, 9.448], [5.001, 5.173, 9.124], [0.821, 0.148, 0.977], [2.394, 5.382, 9.774], [4.854, 3.156, 6.534], [0.428, 5.523, 6.78], [1.572, 10.368, 6.161], [3.67, 0.007, 10.248], [7.309, 9.633, 2.306], [8.825, 2.183, 5.926], [9.403, 2.193, 8.636], [2.279, 3.734, 5.913]], "Si": [[3.461, 4.934, 8.664], [8.054, 11.04, 2.459], [0.292, 0.321, 6.007], [5.619, 3.514, 3.448], [10.25, 8.986, 4.873], [5.119, 0.37, 9.691], [8.706, 2.866, 7.392], [6.181, 8.652, 2.937], [10.573, 1.093, 8.935], [5.845, 6.276, 4.788], [3.261, 2.851, 6.826], [9.505, 8.378, 7.852], [0.074, 4.771, 2.021], [3.634, 1.363, 3.141], [6.65, 8.892, 8.55], [1.286, 7.041, 3.852], [3.013, 10.953, 5.806], [5.875, 2.08, 7.169], [10.444, 10.628, 0.503], [9.874, 5.66, 6.59], [5.882, 1.725, 1.24], [10.99, 8.011, 10.351], [2.72, 4.94, 0.259], [8.852, 5.93, 0.169], [7.601, 1.705, 4.962], [1.938, 5.298, 6.204], [5.183, 8.87, 5.723]], "Y": [[5.89, 6.366, 0.087], [2.321, 1.558, 10.998], [8.887, 6.579, 3.202], [6.981, 5.483, 8.111], [0.298, 1.328, 3.125], [3.045, 8.248, 1.037]]}}, "structure_relaxed_by_dft": {"cubic_cell_side_angstrom": 11.043, "positions_angstrom": {"O": [[10.271, 9.013, 0.364], [5.357, 5.073, 3.793], [4.334, 2.629, 3.889], [6.665, 5.732, 6.019], [9.261, 8.567, 3.689], [0.624, 1.671, 5.24], [0.906, 1.705, 9.437], [2.288, 1.719, 2.366], [8.13, 0.549, 3.973], [10.959, 3.353, 2.709], [3.116, 1.283, 6.621], [4.728, 0.87, 2.021], [5.229, 8.2, 1.712], [6.264, 8.838, 6.961], [6.324, 7.461, 9.243], [6.73, 7.223, 3.681], [1.297, 4.988, 1.037], [6.46, 1.119, 5.981], [3.312, 3.452, 0.319], [3.044, 5.768, 7.301], [0.48, 8.03, 4.843], [2.137, 6.058, 4.785], [7.841, 6.79, 1.122], [7.322, 1.153, 1.611], [9.926, 0.191, 10.142], [7.093, 2.999, 7.757], [10.652, 0.33, 7.477], [9.566, 0.019, 1.855], [6.975, 2.97, 4.168], [10.054, 6.652, 10.438], [4.041, 9.82, 6.297], [10.806, 8.505, 8.793], [9.389, 5.8, 5.091], [0.158, 6.11, 3.027], [4.738, 7.353, 5.328], [1.481, 7.905, 10.731], [7.778, 5.194, 10.229], [9.158, 6.777, 7.603], [3.294, 0.2, 4.219], [10.568, 10.586, 4.731], [5.743, 1.509, 10.697], [3.754, 6.128, 0.759], [5.678, 9.465, 4.272], [5.838, 3.283, 1.828], [3.127, 3.347, 8.348], [5.199, 1.152, 8.271], [9.652, 8.953, 6.374], [9.103, 4.411, 7.335], [2.16, 7.896, 2.834], [8.266, 9.085, 8.587], [9.628, 5.058, 1.356], [6.009, 10.073, 9.448], [4.992, 5.175, 9.13], [0.832, 0.121, 0.977], [2.382, 5.362, 9.778], [4.857, 3.158, 6.523], [0.423, 5.527, 6.77], [1.575, 10.363, 6.15], [3.671, 11.029, 10.26], [7.298, 9.632, 2.282], [8.815, 2.168, 5.929], [9.424, 2.198, 8.627], [2.276, 3.747, 5.898]], "Si": [[3.452, 4.936, 8.661], [8.048, 11.038, 2.445], [0.293, 0.322, 6.008], [5.612, 3.518, 3.451], [10.223, 8.991, 4.868], [5.113, 0.368, 9.688], [8.702, 2.861, 7.392], [6.182, 8.652, 2.936], [10.582, 1.088, 8.936], [5.844, 6.28, 4.789], [3.26, 2.859, 6.806], [9.507, 8.372, 7.851], [0.078, 4.766, 2.029], [3.628, 1.368, 3.142], [6.659, 8.892, 8.557], [1.282, 7.051, 3.844], [3.019, 10.947, 5.799], [5.865, 2.069, 7.165], [10.442, 10.608, 0.504], [9.861, 5.658, 6.584], [5.88, 1.741, 1.231], [10.993, 7.989, 10.34], [2.725, 4.929, 0.268], [8.848, 5.911, 0.165], [7.593, 1.692, 4.961], [1.936, 5.311, 6.195], [5.197, 8.876, 5.731]], "Y": [[5.88, 6.359, 0.088], [2.327, 1.54, 11.014], [8.884, 6.581, 3.195], [6.969, 5.477, 8.113], [0.286, 1.322, 3.126], [3.049, 8.262, 1.032]]}}, "run_times": ["melt and quench on the learned potential PET-MAD-S 1.6 (with VASP's single points, to correct its pressure), 6 runs (96 to 104 atoms): 4,162 to 8,891 s each on 4 vCPUs (AMD EPYC, Intel Xeon).", "r²SCAN+rVV10 relaxation in VASP, 6 runs (96 to 104 atoms): 223 to 886 s each on 16 vCPUs (AMD EPYC, Intel Xeon).", "r²SCAN response to a field in VASP, 4 runs (96 to 101 atoms): 1,343 to 1,960 s each on 16 vCPUs (AMD EPYC, Intel Xeon).", "r²SCAN+rVV10 force constants in VASP, 4 runs (96 to 101 atoms): 424 to 695 s each on 16 vCPUs (AMD EPYC, Intel Xeon).", "r²SCAN+rVV10 elastic constants in VASP, 6 runs (96 to 104 atoms): 780 to 1,371 s each on 16 vCPUs (AMD EPYC).", "HSE06 levels in VASP, 4 runs (96 to 101 atoms): 181 to 249 s each on 16 vCPUs (AMD EPYC).", "r²SCAN optical spectrum in VASP, 4 runs (96 to 101 atoms): 385 to 689 s each on 16 vCPUs (AMD EPYC, Intel Xeon).", "r²SCAN response to a field in VASP (again, by damped steps, as the Born charges had missed their sum rule) (96 atoms): 3,001 s on 16 vCPUs (AMD EPYC)."]}